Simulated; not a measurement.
{"formula": "CoGa", "space_group": "Pm-3m", "property": "Raman spectrum", "method": {"name": "harmonic modes at Γ, from force constants by displacements in r²SCAN", "program": "The DFT code, with our own scripts for the modes and their symmetries", "known_error": "In our tests on 8 metals, half of 23 measured Raman lines were met within 2.1%, but three were 13 to 15% off."}, "notes": ["The magnetic order has less symmetry than the atoms, and the modes are averaged over its domains, so any splitting that it causes is left out.", "Scattering by magnons is left out.", "The k-points can move a metal's low modes far: in our tests a denser mesh raised one by half in one metal, and made a large imaginary one real in another.", "The remaining notes are on the crystal's structure and ground state.", "r²SCAN can give a metal moments that are too large, or that the real one lacks, and can choose the wrong order."], "caution": "The crystal's structure or ground state is in some doubt; see the notes after the results.", "values": {"lines_allowed_by_symmetry": 0, "strongest_line_cm-1": null, "strongest_line_percent_of_area": null, "strongest_line_efficiency_1e-9_per_cm_per_sr": 0, "total_efficiency_1e-9_per_cm_per_sr": 0, "lines": [], "optical_modes_by_where_symmetry_allows_them": {"infrared": "T1u"}}, "structure": {"cell": {"a": 2.856}, "sites": [["Co", "1a", 0, 0, 0], ["Ga", "1b", 0.5, 0.5, 0.5]], "relaxed_in": "r²SCAN", "starting_structure": "a measured one from the Crystallography Open Database"}, "ground_state": {"method": "r²SCAN", "program": "dft", "energy_above_hull_meV_per_atom": 0, "magnetic_order": "antiferromagnetic"}, "notes_on_the_results": {"notes": ["There is no first-order Raman line. Weaker scattering by pairs of phonons isn't calculated.", "A separate calculation of its harmonic spectrum, by frozen waves, found no imaginary mode at its own wavevectors.", "The remaining notes are on the crystal's structure and ground state.", "In its magnetic order, a distortion strains the crystal by up to 1.9%, which is averaged out in the structure that is given."]}, "run_times": {"this_property": ["r²SCAN finite-difference Γ-point phonons with their ground state (4 atoms, 4,096 k-points, spin-polarised): 2.1 min on 16 vCPUs (AMD EPYC)."]}}